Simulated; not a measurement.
{"film": "amorphous SiOₓ with x = 1.75", "guest": "Ta", "method": "Plane-wave PAW DFT in our DFT code, at Γ, in fixed periodic cells with one added atom of the guest. Many starts were proposed by a learned potential, and r²SCAN found every structure here, with a cutoff of 330 eV, coarse grids and a held total spin. Energies are single points at those structures, with a free spin and the program's search for lower electronic states, in r²SCAN, r²SCAN+rVV10 and PBEsol at 570 eV, and in HSE06 and DD-PBE0 at 510 eV. (The cutoffs are smooth, and the program's warnings quote their upper ends, 10% higher.) Another method may prefer another site, spin or path than r²SCAN's. DD-PBE0 is PBE0 with 1/ε∞ of exact exchange, here 0.43. A full shell with a wide gap was tested for a magnetic state only in r²SCAN. There is no spin–orbit coupling, and no thermal or zero-point term. A cell's highest filled and lowest empty Kohn–Sham levels are given where they lie at the guest, shifted for its images, which can put them outside the gap.", "cells": "The film is modelled by 5 periodic cells, with no surface, which were chosen from 12 for a low energy and a wide gap. Each was built from chosen groups, with no dangling bond, by Wooten, Winer and Weaire's bond switching on our own rough springs, at a chosen 2.2 g/cm³, so its chemistry is assumed, and a deposited film has more defects. The learned potential PET-MAD-S 1.6 then relaxed each, with or without a brief anneal, and kept whichever of 30 or more local disturbances lowered it, and r²SCAN+rVV10 relaxed it to zero stress. This record uses 2 of them.", "check_against_measurements": "We found no measured energy of solution or charge level to check these against. Ten ions' bonds in silica, two silicate glasses and As₂Se₃ were a mean of 3.7% from those in X-ray absorption, and mostly too long, which missed our mark of 3%. The measured ions have compensating charges nearby, which these lack, and six are in a glass of another composition.", "known_errors": "Cells scatter by a median 0.14 eV, and in 10 trials another seed's first search moved the stablest energy by a mean of 0.15 eV (each about 6% of a typical one), and at worst by 0.65 eV. In cells four times as large, 9 energies at charge +1 moved by a mean of 0.02 eV (about 1%), 16 at +2 by 0.10 eV (2%), and 10 at higher charges by 0.25 eV (5%), and at worst by 0.53 eV. About a tenth of charged sites have a potential that is centred away from the guest, and can be further off. VASP's r²SCAN, at the same structures, differed from 21 energies of solution by a mean of 0.04 eV (1.5%). A search twice as hard found a site over 0.1 eV lower for 16 of 81 charges, and ended that much higher for 3. Real films have rarer and deeper sites, and other defects, than a few small cells do, and their density may differ.", "film_alone": {"atoms_in_a_cell": {"Si": 40, "O": 70}, "density_g_per_cm3": 2.28, "r²SCAN_permittivity_at_Γ_as_a_median_of_three_cells": {"static": 4.16, "optical": 2.35}, "gap_at_Γ_eV": {"r²SCAN": 4.88, "r²SCAN+rVV10": 4.83, "PBEsol": 4.38, "HSE06": 5.78, "DD-PBE0": 8.06}}, "definitions": "An energy of solution is that of moving one atom from its own crystal (bcc Ta, relaxed in each semilocal method on a dense mesh), or from the vacuum, to the lowest site found in a cell. Any electrons go to or from the middle of that method's gap. A real contact sets another Fermi level, and each eV higher adds the charge × 1 eV, so a negative energy needn't mean that the metal dissolves. A charge is the whole cell's, and needn't be the guest's oxidation state. Its images are corrected by Kumagai and Oba's scheme. Charges from 0 to +3 were tried. A learned potential relaxed over 100 starts in a cell, in its voids and its bonds, and at each charge r²SCAN relaxed the lowest few and some others. The guest replaces no atom, so a slow reaction with the film could end lower. A charge has values only if r²SCAN leaves no loose electron, hole or spin in the film in at least half of the cells, though the film's own bonds may take up or give a pair of electrons. A level under 0 or over the gap lies in a band. Two of the film's atoms count as bonded up to 0.33 Å over their covalent radii's sum, unless both are Si, Ge, B or P and they share two or more N, O or C neighbours. A bond is listed as broken or made only if their distance also changes by over 0.5 Å, and a metal's contacts with metals, Si or Ge aren't listed.", "stablest_charge_at_mid-gap": {"r²SCAN": "0", "r²SCAN+rVV10": "0", "PBEsol": "0", "HSE06": "0", "DD-PBE0": "0"}, "its_mean_energy_of_solution_eV": {"from_its_crystal": {"r²SCAN": 4.06, "r²SCAN+rVV10": 4.03, "PBEsol": 4.2}, "from_the_free_atom": {"r²SCAN": -3.85, "r²SCAN+rVV10": -4.27, "PBEsol": -4.73, "HSE06": -3.33, "DD-PBE0": -2.89}}, "references'_moments_μB": {"the_free_atom": 3.0}, "mean_charge_levels_over_the_valence_edge_eV": {"r²SCAN": {"+3/+2": -0.27, "+2/+1": 0.58, "+1/0": 1.99}, "r²SCAN+rVV10": {"+3/+2": -0.24, "+2/+1": 0.57, "+1/0": 2.0}, "PBEsol": {"+3/+2": -0.41, "+2/+1": 0.03, "+1/0": 1.99}, "HSE06": {"+3/+2": 0.35, "+2/+1": 1.14, "+1/0": 2.61}, "DD-PBE0": {"+3/+2": 1.73, "+2/+1": 2.65, "+1/0": 3.85}}, "methods_agree_on": {"the_stablest_charge": true, "the_sign_from_its_crystal": true, "the_sign_from_the_free_atom": true}, "by_charge": {"0": {"mean_from_its_crystal_eV": {"r²SCAN": 4.06, "r²SCAN+rVV10": 4.03, "PBEsol": 4.2}, "mean_from_the_free_atom_eV": {"r²SCAN": -3.85, "r²SCAN+rVV10": -4.27, "PBEsol": -4.73, "HSE06": -3.33, "DD-PBE0": -2.89}, "r²SCAN_lowest_sites": {"cell 1": {"from_its_crystal_eV": 4.27, "film's_bonds_changed": {"broken": {"Si–O": 3}, "made": {"Si–Si": 1}}, "neighbours_Å": "O 1.73, O 1.91, O 2.29, Si 2.52, O 2.96", "cell's_moment_μB": 1.0, "guest's_Hirshfeld_moment_μB": 0.78, "highest_filled_level": {"over_the_film's_valence_edge_eV": 2.22, "share_on_the_guest": 0.63}, "lowest_empty_level": {"over_the_film's_valence_edge_eV": 3.99, "share_on_the_guest": 0.5}, "atoms_within_3.6_Å_of_the_guest_xyz": "O 1.22 0.87 -0.87; O -0.20 -1.88 -0.27; O -1.54 0.83 1.48; Si -2.06 0.73 -1.26; O -0.37 2.88 0.58; Si -1.87 2.23 0.51; Si -0.22 -3.33 -0.94; O 0.87 -1.90 2.84; O 2.86 -1.67 -1.19"}, "cell 2": {"from_its_crystal_eV": 3.86, "film's_bonds_changed": {"broken": {"Si–O": 3}, "made": {"Si–O": 1}}, "neighbours_Å": "O 1.90, O 1.91, O 1.94, Si 2.56, Si 2.61", "cell's_moment_μB": 1.0, "guest's_Hirshfeld_moment_μB": 0.27, "highest_filled_level": {"over_the_film's_valence_edge_eV": 2.05, "share_on_the_guest": 0.27}, "lowest_empty_level": {"over_the_film's_valence_edge_eV": 3.26, "share_on_the_guest": 0.3}, "atoms_within_3.6_Å_of_the_guest_xyz": "O 0.27 0.70 1.75; O 1.48 -0.04 -1.21; O -0.46 -1.88 -0.20; Si -0.66 2.08 -1.33; Si -2.57 0.42 -0.15; Si -1.26 -2.90 0.74; Si -0.21 1.96 2.71; Si 1.91 -0.26 -2.74; O -2.60 1.83 -1.20"}}}, "+1": {"mean_from_its_crystal_eV": {"r²SCAN": 4.51, "r²SCAN+rVV10": 4.44, "PBEsol": 4.4}, "mean_from_the_free_atom_eV": {"r²SCAN": -3.4, "r²SCAN+rVV10": -3.86, "PBEsol": -4.53, "HSE06": -3.05, "DD-PBE0": -2.71}, "r²SCAN_lowest_sites": {"cell 1": {"from_its_crystal_eV": 4.64, "charge_correction_in_that_eV": 0.39, "film's_bonds_changed": {"broken": {"Si–O": 3}}, "neighbours_Å": "O 1.87, O 1.88, O 1.95, O 2.03", "cell's_moment_μB": 0, "highest_filled_level": {"over_the_film's_valence_edge_eV": 0.61, "share_on_the_guest": 0.29}, "lowest_empty_level": {"over_the_film's_valence_edge_eV": 2.57, "share_on_the_guest": 0.42}, "atoms_within_3.6_Å_of_the_guest_xyz": "O -0.33 1.84 0.07; O -0.10 -1.22 1.43; O 1.78 -0.43 -0.66; O -0.38 -0.55 -1.92; Si -2.11 -0.45 -1.49; Si 3.19 -0.08 0.08; Si 0.05 -2.85 1.53; Si 0.66 -0.48 -3.24; Si -1.32 3.04 -0.55; O 2.96 -0.22 1.66"}, "cell 2": {"from_its_crystal_eV": 4.39, "charge_correction_in_that_eV": 0.37, "film's_bonds_changed": {"broken": {"Si–O": 3}, "made": {"Si–O": 1}}, "neighbours_Å": "O 1.86, O 1.88, O 1.93, Si 2.60, Si 2.73", "cell's_moment_μB": 0, "highest_filled_level": {"over_the_film's_valence_edge_eV": 0.74, "share_on_the_guest": 0.24}, "lowest_empty_level": {"over_the_film's_valence_edge_eV": 2.18, "share_on_the_guest": 0.45}, "atoms_within_3.6_Å_of_the_guest_xyz": "O 1.13 0.18 -1.47; O 0.25 0.65 1.74; O -0.31 -1.90 -0.06; Si -2.57 0.31 -0.27; Si -0.85 2.52 -0.59; Si -0.26 1.97 2.61; Si -1.22 -2.97 0.72; O -2.55 1.86 -1.12; Si 1.79 -0.23 -2.90; O -1.29 2.80 1.51; O -3.28 0.63 1.18"}}}, "+2": {"mean_from_its_crystal_eV": {"r²SCAN": 6.38, "r²SCAN+rVV10": 6.29, "PBEsol": 6.56}, "mean_from_the_free_atom_eV": {"r²SCAN": -1.54, "r²SCAN+rVV10": -2.02, "PBEsol": -2.37, "HSE06": -1.3, "DD-PBE0": -1.34}, "r²SCAN_lowest_sites": {"cell 1": {"from_its_crystal_eV": 6.53, "charge_correction_in_that_eV": 1.54, "film's_bonds_changed": "none", "neighbours_Å": "O 2.11, O 2.21, O 2.24, O 2.45, O 2.49", "cell's_moment_μB": 3.0, "guest's_Hirshfeld_moment_μB": 2.4, "highest_filled_level": {"over_the_film's_valence_edge_eV": 0.02, "share_on_the_guest": 0.69}, "lowest_empty_level": {"over_the_film's_valence_edge_eV": 1.92, "share_on_the_guest": 0.64}, "atoms_within_3.6_Å_of_the_guest_xyz": "O -0.90 1.70 0.87; O 0.32 -2.17 0.29; O -0.10 -1.21 -1.88; O 2.44 -0.13 -0.03; O -2.41 0.36 -0.50; Si -2.21 2.00 -0.19; Si 0.14 -2.75 -1.28; O -0.55 1.04 -3.13; Si 0.27 -2.83 1.85; O -0.54 -1.84 2.83; Si -0.21 2.79 2.02; O -1.53 2.74 -1.44; Si -0.24 -0.52 -3.43; Si 3.18 0.37 1.39"}, "cell 2": {"from_its_crystal_eV": 6.22, "charge_correction_in_that_eV": 1.46, "film's_bonds_changed": {"broken": {"Si–O": 3}, "made": {"Si–O": 2}}, "neighbours_Å": "O 1.84, O 1.86, O 1.88, Si 2.66, Si 2.78", "cell's_moment_μB": 1.0, "guest's_Hirshfeld_moment_μB": 0.25, "highest_filled_level": {"over_the_film's_valence_edge_eV": -1.15, "share_on_the_guest": 0.22}, "lowest_empty_level": {"over_the_film's_valence_edge_eV": 0.24, "share_on_the_guest": 0.27}, "atoms_within_3.6_Å_of_the_guest_xyz": "O 1.08 0.24 -1.47; O -0.31 -1.84 0.02; O 0.23 0.71 1.72; Si -2.63 0.36 -0.24; Si -1.00 2.56 -0.39; Si -1.24 -2.95 0.79; Si -0.24 2.01 2.64; O -2.60 1.96 -1.03; Si 1.79 -0.18 -2.90; O -1.29 2.86 1.46; O -3.28 0.65 1.22; O -2.66 -2.19 1.01"}}}, "+3": {"mean_from_its_crystal_eV": {"r²SCAN": 9.09, "r²SCAN+rVV10": 8.95, "PBEsol": 9.16}, "mean_from_the_free_atom_eV": {"r²SCAN": 1.17, "r²SCAN+rVV10": 0.64, "PBEsol": 0.23, "HSE06": 1.24, "DD-PBE0": 0.96}, "r²SCAN_lowest_sites": {"cell 1": {"from_its_crystal_eV": 9.22, "charge_correction_in_that_eV": 3.44, "film's_bonds_changed": "none", "neighbours_Å": "O 2.08, O 2.11, O 2.17, O 2.21, O 2.31, O 2.49", "cell's_moment_μB": 2.0, "guest's_Hirshfeld_moment_μB": 1.59, "highest_filled_level": {"over_the_film's_valence_edge_eV": -1.81, "share_on_the_guest": 0.69}, "lowest_empty_level": {"over_the_film's_valence_edge_eV": -0.27, "share_on_the_guest": 0.67}, "atoms_within_3.6_Å_of_the_guest_xyz": "O -2.04 -0.18 -0.39; O 0.44 0.08 2.06; O 0.59 -0.81 -1.93; O -1.12 1.88 0.31; O 0.48 -2.26 0.03; O 2.25 0.87 0.62; Si 1.58 1.35 2.05; Si -2.58 1.46 -0.51; Si 0.72 -2.48 -1.60; O -1.98 -2.59 0.61; Si -0.54 -3.11 1.10; Si -2.87 -1.68 -0.37; O 0.70 2.69 1.92; Si -0.22 -1.03 3.21; Si -0.31 3.29 0.83; O 0.55 1.59 -3.00; Si 1.03 0.09 -3.34; O -0.03 -2.49 2.50"}, "cell 2": {"from_its_crystal_eV": 8.95, "charge_correction_in_that_eV": 3.31, "film's_bonds_changed": "none", "neighbours_Å": "O 2.13, O 2.16, O 2.18, O 2.20, O 2.29, O 2.29", "cell's_moment_μB": 2.0, "guest's_Hirshfeld_moment_μB": 1.56, "highest_filled_level": {"over_the_film's_valence_edge_eV": -1.25, "share_on_the_guest": 0.66}, "lowest_empty_level": {"over_the_film's_valence_edge_eV": 0.4, "share_on_the_guest": 0.62}, "atoms_within_3.6_Å_of_the_guest_xyz": "O -0.98 1.82 -0.51; O -0.81 -1.42 1.41; O 0.80 1.69 1.12; O 0.92 -1.04 -1.71; O 1.92 -1.13 0.52; O -1.69 -1.30 -0.82; Si 0.09 2.96 0.25; Si -2.12 -2.09 0.58; Si 2.12 -1.96 -0.94; Si 1.37 1.08 2.63; O 0.02 0.30 3.14; O -1.16 -0.13 -2.96; Si -2.46 -0.58 -2.11; Si 2.93 -0.28 1.60; Si -0.55 -1.23 3.10; Si 0.28 -0.81 -3.27; Si -2.34 2.20 -1.49; O -3.11 0.78 -1.56"}}}}, "doubts": ["Some of these results are doubtful; see the notes after them."], "notes_on_the_results": {"doubts": ["No lower charge than the stablest was tried.", "At charge +2, the cells' sites rank quite differently in PBEsol than in r²SCAN, so the mean there is probably too high, and its levels unsure."]}, "run_times": ["the guest's starting places, by geometry alone, 2 runs: 8 to 9 s each on 4 vCPUs (AMD EPYC 9755).", "relaxations with a learned potential, and not DFT, 16 runs (111 atoms): 6 to 22 s each on one shared H100.", "relaxations at each charge, in r²SCAN at the searches' cutoff, in our DFT code, 2 runs (111 atoms): 191 to 219 s each on one H100.", "single points in r²SCAN, then r²SCAN+rVV10, then PBEsol, with the search for lower states, in our DFT code, 10 runs (110 to 111 atoms): 52 to 383 s each on 8 vCPUs (AMD EPYC, AMD EPYC 9755).", "single points in HSE06, then DD-PBE0, with the search for lower states, in our DFT code, 2 runs (110 atoms): 16 to 18 s each on one H200.", "relaxations at each charge, in r²SCAN at the searches' cutoff, in our DFT code (111 atoms): 2,520 s on 4 vCPUs (AMD EPYC 9755).", "single points in HSE06, then DD-PBE0, with the search for lower states, in our DFT code, 8 runs (111 atoms): 28 to 54 s each on one H100.", "relaxations of the film with the guest taken out, in r²SCAN at the searches' cutoff, in our DFT code, 2 runs (110 atoms): 603 to 616 s each on 4 vCPUs (AMD EPYC 9755).", "single points in r²SCAN, with the search for lower states, in our DFT code, 2 runs (110 atoms): 64 to 126 s each on 8 vCPUs (AMD EPYC 9755).", "the free atom in r²SCAN, in our DFT code (1 atoms): 185 s on 8 vCPUs (Intel Xeon).", "the free atom in r²SCAN+rVV10, in our DFT code (1 atoms): 312 s on 8 vCPUs (Intel Xeon).", "the free atom in PBEsol, in our DFT code (1 atoms): 91 s on 8 vCPUs (AMD EPYC).", "the free atom in HSE06, in our DFT code (1 atoms): 146 s on 8 vCPUs (AMD EPYC).", "the free atom in DD-PBE0, in our DFT code (1 atoms): 469 s on 8 vCPUs (AMD EPYC 9755).", "the guest's own crystal, relaxed in r²SCAN, in our DFT code (1 atoms): 25 s on 8 vCPUs (Intel Xeon).", "the guest's own crystal, relaxed in r²SCAN+rVV10, in our DFT code (1 atoms): 25 s on 8 vCPUs (Intel Xeon).", "the guest's own crystal, relaxed in PBEsol, in our DFT code (1 atoms): 19 s on 8 vCPUs (AMD EPYC)."]}